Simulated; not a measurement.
{"formula": "Ba3Nb2O2(PO4)4", "space_group": "P-1", "property": "refractive index and optical absorption", "method": {"name": "r²SCAN by independent particles, moved to HSE06's gap, without excitons, local fields, phonons or spin–orbit coupling", "program": "dft", "known_error": "In our tests on 54 crystals with direct gaps over 1.2 eV, it missed the refractive index measured below the gap by 3% on average, while Abbe numbers were about a quarter too high, and absorption near the edge was often only half the measured."}, "notes": ["The onsets share the error of HSE06's gap. In our tests on 35 oxides of early transition metals to which it gave over 4 eV, HSE06's gap was always wider than the measured one, mostly an edge of absorption, by 1.0 eV on average.", "Coordinates of k are in the reciprocal axes of the conventional cell.", "The remaining notes are on the crystal's structure and ground state.", "In a wide-gap oxide of Ti, V, Nb, Ta, Mo or W, the gap in r²SCAN is typically 0 to 15% below the measured edge of absorption, by our tests."], "structure": {"cell": {"a": 4.943, "b": 8.986, "c": 9.564, "alpha": 87.42, "beta": 79.97, "gamma": 78.92}, "sites": [["Ba", "1a", 0, 0, 0], ["Ba", "2i", 0.5056, 0.7706, 0.4067], ["Nb", "2i", 0.2339, 0.6162, 0.7714], ["P", "2i", 0.2034, 0.6306, 0.1396], ["P", "2i", 0.3188, 0.1232, 0.2793], ["O", "2i", 0.034, 0.7525, 0.2406], ["O", "2i", 0.0462, 0.1871, 0.2169], ["O", "2i", 0.0652, 0.4902, 0.1396], ["O", "2i", 0.249, 0.0676, 0.4304], ["O", "2i", 0.232, 0.5691, 0.5956], ["O", "2i", 0.2558, 0.6919, 0.9878], ["O", "2i", 0.4677, 0.2608, 0.2865], ["O", "2i", 0.4881, 0.5718, 0.1913], ["O", "2i", 0.4935, 0.0011, 0.1797]], "relaxed_in": "r²SCAN", "starting_structure": "a measured one from the Crystallography Open Database"}, "values": {"refractive_index_at_long_wavelengths": 1.74, "electronic_permittivity": 3.01, "refractive_index_at_589_nm": 1.76, "refractive_index_at_589_nm_by_polarisation": {"at 34° from a": 1.73, "at 38° from b": 1.76, "at 26° from c": 1.79}, "birefringence_at_long_wavelengths": 0.058, "birefringence_at_589_nm": 0.059, "abbe_number": 42, "onset_of_direct_absorption_at_1_per_μm_eV": 4.95, "onset_above_band_gap_eV": 0.05, "onset_of_direct_absorption_at_10_per_μm_eV": 5.65, "direct_absorption_at_589_nm_per_μm": 0, "efficiency_of_an_ideal_solar_cell_0.5_μm_thick_by_direct_absorption_percent": 0.0}, "ground_state": {"method": "r²SCAN", "program": "dft", "energy_above_hull_meV_per_atom": 0, "magnetic_order": "none"}, "notes_on_the_results": {"notes": ["Every transition is moved up by 1.19 eV, which makes the least direct gap 4.91 eV, as in HSE06. That is also its band gap, to within 0.02 eV.", "The transition across r²SCAN's least direct gap, at the zone-boundary point k = (0, 0.5, 0), is weak: its Kane energy 2|p|²/m is 0.02 eV, as a mean over polarisations. That is summed over the 2 transitions within about 0.03 eV of the lowest. The first transition at that point whose mean Kane energy is 1 eV or more lies 0.88 eV higher.", "Some polarisation reaches 1 per μm at 4.92 eV, and at 5.26 eV all of them do, a spread of 0.34 eV. The first polarisation lies at 21° from a and the last at 22° from c, 80° apart.", "Up to 12 eV, the mean ε₂, smoothed, has peaks of 1.9 at 5.9 eV, 2.2 at 6.4 eV, 2.0 at 7.4 eV and 3.3 at 10.6 eV."]}, "run_times": {"this_property": ["HSE06 single point with band energies (27 atoms, 16 k-points, bands at 1 k-point): 21 s on 16 vCPUs (AMD EPYC).", "r²SCAN single point with independent-particle optics, 2 runs (27 atoms, 48 k-points): 22 s (1 k-point for the optics, 74 empty bands) and 13 min (111 empty bands) on 16 vCPUs (AMD EPYC).", "Together these used 3.7 vCPU-hours."]}}